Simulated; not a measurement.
{"formula": "Ag2Ti4O9", "space_group": "C2/m", "property": "point defect", "of": {"defect": "Ag vacancy", "site": ["Ag", "4i", 0.0187, 0, 0.3801]}, "method": {"name": "HSE06 supercell at one k-point, with the atoms held where r²SCAN left them after a search in PBEsol, and corrected for its size", "program": "VASP 6.6.1, with our DFT code for the band gap and the permittivities, and pydefect 0.10.1 for the correction", "known_error": "This sort of defect wasn't checked systematically, but donors' levels deeper than 0.1 eV were 0.3 eV from measured ones on average, and anion vacancies' 0.5 eV; it binds localised holes less deeply than our study in r²SCAN, by up to 2 eV in the widest gaps."}, "notes": ["Charges from +1 to −1 were calculated, in a supercell of 90 atoms whose images lie 10.4 Å apart. There, at one mean-value k-point, away from Γ, VASP relaxed twelve defect structures with PBEsol, and then, with r²SCAN, the best at each charge that the defect held. A relaxation stops, often at its first step in the second functional, once it is predicted to gain under 4 meV more in the first or 8 meV in the second, and that gain is counted. One that runs out of steps may have up to 50 meV left. The size correction (after Kumagai and Oba) uses a static permittivity of 14 to 24 by axis. Of two sites it is on the one that is lowest at a charge of −1, by 0.40 eV in PBEsol. Its other charges were started only there, and on another site its levels may differ.", "In such a compound of Ti, HSE06's gap may be too wide as well as too narrow, and the levels' depths err with it.", "The remaining notes are on the crystal's structure and ground state.", "r²SCAN puts Cu's and Ag's filled d levels too high, so such a compound's gap is typically 0.8 to 1.5 eV too narrow, and can close."], "caution": "Some of these results are doubtful; see the notes after them.", "values": {"host_band_gap_eV": 3.17, "stable_charges": [0, -1], "further_charges_may_be_stable": true, "transition_levels": [{"charges": "0/-1", "above_valence_band_eV": 0.48, "below_conduction_band_eV": 2.69}]}, "structure": {"cell": {"a": 17.57, "b": 3.721, "c": 12.132, "beta": 110.14}, "sites": [["Ag", "4i", 0.0187, 0, 0.3801], ["Ag", "4i", 0.0597, 0, 0.1585], ["Ti", "4i", 0.2564, 0, 0.8363], ["Ti", "4i", 0.3017, 0, 0.6086], ["Ti", "4i", 0.3454, 0, 0.3821], ["Ti", "4i", 0.3853, 0, 0.1445], ["O", "4i", 0.1439, 0, 0.8436], ["O", "4i", 0.1873, 0, 0.6332], ["O", "4i", 0.229, 0, 0.4209], ["O", "4i", 0.2709, 0, 0.2057], ["O", "4i", 0.3188, 0, 0.9817], ["O", "4i", 0.3437, 0, 0.7665], ["O", "4i", 0.3881, 0, 0.5509], ["O", "4i", 0.4306, 0, 0.3354], ["O", "4i", 0.4813, 0, 0.1366]], "relaxed_in": "r²SCAN", "starting_structure": "a calculated one from the Materials Cloud three-dimensional crystals database, as copied in the data set Massive Atomic Diversity"}, "ground_state": {"method": "r²SCAN", "program": "our DFT code", "energy_above_hull_meV_per_atom": 20, "magnetic_order": "none"}, "notes_on_the_results": {"notes": ["VASP then ran HSE06 on two of the defect's structures and on the perfect cell, with the atoms held. Those are the states that were stable in r²SCAN or might become so, and the hybrid hasn't tested any other charge. The valence-band top is the perfect cell's highest level, moved by r²SCAN's step from its k-point to the true top, and the gap of 3.2 eV is HSE06's by our DFT code.", "As the Fermi level rises through the gap, the defect's charge goes from 0 to −1. (0/−1) lies 0.48 eV above the valence-band top and 2.69 eV below the conduction-band bottom. No positive state was found to be stable in the gap (but no starting structure put a second hole into the first one's distortion).", "Counting from the valence-band top, the study from r²SCAN's energies, in the same gap, has (0/−1) at 0.76 eV. That study's energy at a charge of 0 isn't plain r²SCAN's, whose self-interaction tends to spread a carrier. The trapped hole's energy is taken from its orbital, as calculated in the same structure without that carrier.", "At a charge of −1, its 4 nearest O (at first 2.36 to 2.43 Å away) move about 0.1 Å outwards. At a charge of 0, with one unpaired electron and 47% of the atoms' spin on one Ag, its 4 nearest O (at first 2.36 to 2.43 Å away) move about 0.1 Å outwards.", "At a charge of 0, HSE06 leaves a force of 0.7 eV/Å, net of any in the perfect cell, on an atom, so that state might gain up to some tenths of an eV by relaxing. With self-interaction taken out, the study in r²SCAN traps a hole 0.76 eV from the valence-band top, at a charge of 0. Methods can differ by half an eV or more on such a carrier, even on one structure."]}, "run_times": {"this_property": ["Our DFT code, r²SCAN single point (30 atoms, 36 k-points): 19 s on 4 vCPUs (Intel Xeon).", "Our DFT code, HSE06 single point with band energies (30 atoms, 36 k-points, bands at 2 k-points): 6.9 min on 16 vCPUs (Intel Xeon).", "Our DFT code, r²SCAN single point with band energies (30 atoms, 60 k-points, bands at 4 k-points): 11 s on 16 vCPUs (Intel Xeon).", "Our DFT code, r²SCAN DFPT Γ-point phonons, permittivity and Born charges with their ground state (30 atoms, 60 k-points, 80-point k-mesh for the field's response in a reduced basis): 2.3 h on 16 vCPUs (AMD EPYC).", "pydefect, finite-size charge corrections, 19 runs: 2 to 3 s each on 4 vCPUs, summing to 41 s.", "Its runs, timed or not, include those on the perfect crystal, and the semilocal search for the defect's structures."]}}